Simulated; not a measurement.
{"formula": "Rb2MnU3O11", "space_group": "R-3c", "property": "a calculation that gave no result", "of": {"calculation": "magnetocrystalline anisotropy", "settings": {"functional": "r2SCAN", "self-consistent": true}}, "method": {"name": "magnetocrystalline anisotropy, for the crystal as relaxed in r²SCAN+U (U = 1.7 eV on Mn and 1 eV on uranium)", "program": "dft"}, "notes": ["The remaining notes are on the crystal's structure and ground state.", "In our tests on oxides of divalent Mn or Ni, the gap in r²SCAN with a U was mostly too narrow, by up to 1.8 eV.", "With spin–orbit coupling a gap in r²SCAN+U is usually too narrow, so it needn't be nearer the real one than the gap without.", "r²SCAN+U can choose the wrong magnetic order, or give one to a crystal that really has none."], "caution": "The crystal's structure or ground state is in some doubt; see the notes after the results.", "structure": {"cell": {"a": 6.861, "c": 37.662}, "sites": [["Rb", "12c", 0, 0, 0.1729], ["Mn", "6b", 0, 0, 0], ["U", "18e", 0.3672, 0, 0.25], ["O", "12c", 0, 0, 0.0953], ["O", "18e", 0.7486, 0, 0.25], ["O", "36f", 0.0225, 0.2734, 0.5336]], "relaxed_in": "r²SCAN+U (U = 1.7 eV on Mn and 1 eV on uranium)", "starting_structure": "a measured one from the Crystallography Open Database"}, "ground_state": {"method": "r²SCAN+U", "program": "dft", "energy_above_hull_meV_per_atom": 0, "magnetic_order": "ferromagnetic"}, "notes_on_the_results": {"notes": ["The anisotropy is not settled, since letting the spins cant changes it by more than their canting explains, as where the runs fill the orbitals in different ways. The finest k-mesh has 25 points, with a smearing of 0.05 eV.", "The remaining notes are on the crystal's structure and ground state.", "The ground state's band edges weren't searched for again with spin–orbit coupling, so its gap with that may be too wide."]}, "run_times": {"this_calculation": ["r²SCAN single point with force-theorem magnetic anisotropy, stopped by an error, 3 runs (34 atoms, 25 k-points, spin-polarised): 55 s to 2.0 min each on 16 vCPUs (AMD EPYC), summing to 3.9 min.", "r²SCAN single point (34 atoms, 25 k-points, spin-polarised): 66 s on 4 vCPUs (AMD EPYC).", "pymatgen, Ewald sums of magnetic dipoles: 1 s on 4 vCPUs (AMD EPYC).", "r²SCAN+SOC single point, 4 runs (34 atoms, 25 k-points): 2.3 to 8.3 min each on 16 vCPUs (AMD EPYC), summing to 21 min.", "Together these used 6.8 vCPU-hours."]}}